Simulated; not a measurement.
{"formula": "Mg3Au4Zn", "space_group": "P4/mmm", "property": "Mössbauer parameters", "of": {"nucleus": "197Au"}, "method": {"name": "r²SCAN", "program": "dft", "known_error": "Those of linear gold(I) were 11 to 38% too small, and those of square-planar gold(III) up to 1.9 mm/s off, most of all where the measured one is near zero."}, "notes": ["Spin–orbit coupling is left out, which can move the gradients at and beside Au. In our tests it moved some heavy elements' by next to nothing, and Bi's in Bi₂Se₃ by over half.", "The line was fitted to shifts from −1.47 to +2.45 mm/s, so one outside that range may be further off."], "caution": "Some of these results are doubtful; see the notes after them.", "values": {"sites": {"Au1": {"isomer_shift_mm_per_s": null, "quadrupole_splitting_mm_per_s": 0.04}, "Au2": {"isomer_shift_mm_per_s": null, "quadrupole_splitting_mm_per_s": -0.45, "Vzz_1e21_V_per_m2": -4.26, "asymmetry": 0, "Vzz_axis": "along c (towards a neighbouring Au)"}}}, "structure": {"cell": {"a": 3.263, "c": 12.778}, "sites": [["Mg", "1a", 0, 0, 0], ["Mg", "2g", 0, 0, 0.2562], ["Au", "2h", 0.5, 0.5, 0.1287], ["Au", "2h", 0.5, 0.5, 0.3833], ["Zn", "1b", 0, 0, 0.5]], "relaxed_in": "r²SCAN", "starting_structure": "a calculated one from the Alexandria database"}, "ground_state": {"method": "r²SCAN", "program": "dft", "energy_above_hull_meV_per_atom": 4, "magnetic_order": "none"}, "notes_on_the_results": {"notes": ["The parameters are for atoms at rest. Velocities are for the γ ray of 77.3 keV. The splitting has the sign of eQVzz, for the ground level's tabulated quadrupole moment Q of +547 mb (Stone, IAEA, INDC(NDS)-0833, 2021). A site's number counts its element's sites in the structure's order.", "At Au1 the isomer shift comes out as +4.26 mm/s.", "At Au1, a coarser mesh of k-points changes the quadrupole splitting by 0.04 mm/s.", "So its gradient, in 10²¹ V/m², isn't given as a value: Vzz = +0.39 along c and η = 0.", "At Au2 the isomer shift comes out as +3.29 mm/s.", "By Löwdin's projections in the DFT code, Au1's d orbitals hold 9.83 electrons, and dxy + dx²−y² − (dxz + dyz)/2 − dz² is 0.00, with z along the axis of Vzz; Au2's d orbitals hold 9.81 electrons, and dxy + dx²−y² − (dxz + dyz)/2 − dz² is 0.00, with z along the axis of Vzz. These counts move charge from anions to cations, so they compare only between sites with like neighbours, and to about 0.03 electron. A positive imbalance makes Vzz more positive, but uneven p orbitals, which aren't counted, often outweigh it.", "The isomer shift is against a source in Pt, from the density at the nucleus by a straight line that is fitted to the measured shifts of 12 sites. It misses those by nearly a fifth of their range, so the shift isn't given as a value."]}, "run_times": {"this_property": ["r²SCAN single point with electric field gradients (8 atoms, 2,888 k-points): 60 s on 4 vCPUs (Intel Xeon).", "r²SCAN single point with electric field gradients on a coarser k-mesh as a check (8 atoms, 1,350 k-points): 31 s on 4 vCPUs (Intel Xeon).", "r²SCAN single point (8 atoms, 676 k-points): 22 s on 4 vCPUs (AMD EPYC).", "Together these used 7.5 vCPU-minutes."]}}